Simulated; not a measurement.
{"film": "amorphous InGaZnO₄", "defect": "one added H", "method": "Plane-wave PAW DFT in VASP 6.6.1, with the potentials In_d, Ga_d_GW, Zn, O and H, at 450 eV, in a periodic amorphous cell of about 72 metal atoms, made self-consistent at the one k-point (¼, ¼, ¼). Each run begins with a rough one in PBEsol, which in a charged cell gives a BRMIX warning, as it starts from neutral atoms. Every run is a single point at a structure that r²SCAN relaxed in our DFT code, in a cell that a learned potential had quenched. A defect's structure is a minimum from a search about one site. It needn't be the lowest there, nor its charge the stable one. The cell has one defect for about 100 O, and a uniform background cancels any charge. Its O are matched to the perfect film's by the least movement, which also names any vacant site, and a distance from the defect is from the nearest of that site and its H. r²SCAN and LAK are meta-GGAs, and HSE06 is a screened hybrid. A quadrupole coupling, as NMR sees it, is C_Q = eQV_zz/h, where V_zz is the largest principal value in size of the electric field gradient at the nucleus, with the atoms at rest and no spin. η is that tensor's asymmetry, from 0 to 1, and near 1 the sign of C_Q means little. Q is 2.85783 for ²H, −25.58 for ¹⁷O, 772 for ¹¹⁵In, 107 for ⁷¹Ga and 122 for ⁶⁷Zn, in mb (Pyykkö, Mol. Phys. 116, 1328, 2018), the last good to 8%. The cores are frozen, so their polarisation is left out. The atoms described are any H, any hydroxyl's O, the nearest metal to any H on metal and, where electrons are trapped, the nearby metal or pair of metals whose spheres gain most s electrons in r²SCAN. Beside an H, those must also match the metals that hold the electrons in our DFT code. If that leaves no O or no metal, the most changed one is added, which is that within 4 Å whose 1s level the defect moves most, up or down. In, Ga and Zn count as bonded to O within 2.65, 2.35 and 2.5 Å, and to H within 2.45, 2.2 and 2.25, and H to O within 1.3.", "film's_making": "The film is modelled by 8 cubic, periodic and stoichiometric cells of 168 atoms, with no surface and no hydrogen of their own. A learned potential cooled each from a melt, at 10 K/ps from 1,900 to 700 K, at no pressure. r²SCAN relaxed the cells to zero pressure, though a cube keeps a shear stress of about 1 GPa, and aged them: it put a vacancy (neutral, and +2) or a proton at each O, or a hydride beside each metal atom, relaxed, undid that and relaxed again, and kept any form that was over 0.04 eV lower with no O–O or metal–metal bond. A wider search can still find lower ones. A sputtered or ALD film isn't made so, and its structure may differ.", "known_errors": "Against PySCF's r²SCAN with all electrons in 11 small molecules, the gradients at In, Ga and Zn were on average 10 to 12% too small with the usual potentials, and 2 to 4% with semicore ones, which free the next s and p shells. With either they were about 4% too small at O, and 3% too large at H. In four cells of amorphous InGaZnO₄, semicore potentials raised In's by 10%, Ga's by 9% and Zn's by 4%. No value here is corrected for that. In five defects' cells with the usual potentials, a cutoff of 600 eV or four k-points moved an element's in r²SCAN by under 1% on average. No larger cell was tried, and no second code has repeated a film.", "lab_check": "Against seven measured couplings of Zn, Ga and O in crystalline oxides and hydroxides, r²SCAN's median miss was 20%, which misses our bar of 15%, LAK's 20% and HSE06's 18%. r²SCAN's were 20 to 26% too small at three Ga, 43% at the one Zn, and up to 17% too large at three O. With semicore potentials, which we tried afterwards, its median miss was 18%. We found none at In or H, or in a film.", "series": "Quadrupole couplings: added H atoms in amorphous InGaZnO₄", "cell": {"name": "cell 2, site 136", "atoms_with_no_defect": "In24 Ga24 Zn24 O96", "side_Å": 12.93, "film's_density_g/cm³": 5.84}, "charge": "+1", "hydrogen_is": "a hydroxyl", "atoms_within_4_Å_of_the_defect_or_described_below,_by_their_numbers_in_this_cell,_xyz_in_Å": "H 168: 0.00 0.00 0.00; O 123: 0.33 0.80 0.51; O 136: -0.47 -1.46 -0.72; Ga 35: 2.05 0.52 1.22; Zn 51: -2.35 -1.11 -0.05; Ga 40: -0.18 2.60 0.19; O 95: 2.37 -1.24 1.42; Ga 32: 0.06 -1.81 -2.46; Zn 71: 0.21 -3.07 0.27; O 114: -2.47 -0.77 1.81; O 84: 3.15 1.12 -0.22; Zn 65: -1.23 -0.25 3.15; Zn 52: 2.84 0.17 -1.93; O 156: 0.66 -0.13 3.42; O 103: -1.98 2.87 0.32; O 86: -0.10 3.26 -1.55; O 121: 1.66 -0.98 -3.07; O 133: -3.47 0.19 -1.04; O 92: 0.02 -3.04 2.17; O 89: 1.32 3.41 0.84; Zn 59: 1.40 -1.92 3.02", "nuclei": [{"nucleus": "²H of atom 168", "is": "a hydroxyl's H", "neighbours_(and_how_many_O_each_metal_has)": "nearest O at 1.005 and 1.70 Å; its O has Ga at 1.89 Å (4 O), Ga at 1.89 Å (4 O)", "C_Q_MHz": {"r²SCAN": 0.184, "LAK": 0.182, "HSE06": 0.183}, "η": {"r²SCAN": 0.11, "LAK": 0.11, "HSE06": 0.11}}, {"nucleus": "¹⁷O of atom 123", "is": "a hydroxyl's O", "neighbours_(and_how_many_O_each_metal_has)": "Ga at 1.89 Å (4 O), Ga at 1.89 Å (4 O); H at 1.005 Å", "from_the_defect_Å": 1.0, "in_the_perfect_film": "Ga at 1.82 Å (4 O), Ga at 1.84 Å (5 O), Zn at 2.10 Å (4 O)", "moved_from_there_Å": 0.67, "in_the_perfect_film_in_r²SCAN": {"C_Q_MHz": 4.74, "η": 0.62}, "C_Q_MHz": {"r²SCAN": 6.94, "LAK": 6.67, "HSE06": 7.12}, "η": {"r²SCAN": 0.5, "LAK": 0.57, "HSE06": 0.48}}, {"nucleus": "⁷¹Ga of atom 40", "is": "the most changed metal within 4 Å", "neighbours": "O at 1.82, 1.82, 1.87 and 1.89 Å; nearest metal Ga at 2.93 Å", "from_the_defect_Å": 2.61, "in_the_perfect_film": "O at 1.82, 1.84, 1.84 and 1.87 Å; nearest metal Ga at 3.08 Å", "moved_from_there_Å": 0.14, "in_the_perfect_film_in_r²SCAN": {"C_Q_MHz": 25.8, "η": 0.17}, "C_Q_MHz": {"r²SCAN": -23.1, "LAK": -23.1, "HSE06": -24.3}, "η": {"r²SCAN": 0.68, "LAK": 0.67, "HSE06": 0.67}}], "other_atoms_within_4_Å": {"columns": "the atom (and its neighbours), its distance from the defect in Å, C_Q in MHz in the perfect film in r²SCAN, the same here in r²SCAN, LAK and HSE06, and η here in r²SCAN", "rows": ["O 136 (GaZn2) 1.70 5.11 3.33 3.19 3.44 0.96", "Ga 35 (4 O, was 5 O) 2.45 23.1 16.2 16.3 16.7 0.93", "Zn 51 (4 O) 2.60 31.1 23.0 23.4 23.4 0.62", "O 95 (Ga2Zn) 3.02 4.69 4.97 4.61 5.19 0.65", "Ga 32 (4 O) 3.06 16.0 16.6 16.7 17.4 0.78", "Zn 71 (4 O) 3.09 -24.3 -17.9 -18.0 -18.6 0.76", "O 114 (GaZn2) 3.16 4.85 4.65 4.23 4.87 0.08", "O 84 (InGaZn2) 3.35 3.68 2.98 2.85 3.07 0.06", "Zn 65 (4 O) 3.39 -31.8 35.0 35.5 -36.5 0.98", "Zn 52 (5 O, was 4 O) 3.44 40.2 34.2 35.0 34.2 0.10", "O 156 (InZn2, was InGaZn2) 3.49 -2.79 2.60 -2.47 2.72 0.99", "O 103 (InGa2) 3.50 5.19 5.27 4.93 5.44 0.80", "O 86 (InGa2) 3.62 4.93 4.16 3.79 4.37 0.49", "O 121 (InGaZn2, was InGaZn) 3.62 4.87 -3.14 -2.96 -3.31 0.53", "O 133 (InGaZn) 3.63 5.10 4.85 4.47 5.08 0.68", "O 92 (GaZn2) 3.73 5.00 4.65 4.25 4.82 0.48", "O 89 (Ga2Zn) 3.75 4.15 -3.77 -3.66 3.86 1.00", "Zn 59 (4 O) 3.84 19.7 15.8 15.9 16.1 0.80"]}, "run_times": ["r²SCAN ground state, with core levels and field gradients, in VASP, 2 runs (168 to 169 atoms): 804 to 1,333 s each on 16 vCPUs (AMD EPYC).", "LAK ground state, with core levels and field gradients, in VASP (169 atoms): 1,133 s on 16 vCPUs (AMD EPYC).", "HSE06 ground state, with core levels and field gradients, in VASP (169 atoms): 3,957 s on 16 vCPUs (Intel Xeon)."]}